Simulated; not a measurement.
{"formula": "CaMn6Ge6", "space_group": "P6/mmm", "property": "optical response and colour of a metal", "method": {"name": "r²SCAN", "program": "dft", "known_error": "In our tests on 21 metals, its reflectance near 633 nm missed the measured one by 4 percentage points in the median, but by 19 to 28 in copper, TiN and AuAl₂, and in an earlier test by 38 in VN."}, "notes": ["The spectrum is that of independent particles, without local fields or spin–orbit coupling. The free electrons' damping isn't calculated, but taken as 0.1 eV. The transitions between bands are smeared by 0.1 eV, and their lifetimes, which would smooth peaks and dips, are left out.", "A reflectance is a flat surface's at normal incidence, and the colour is that of its mirror reflection in daylight. They and ε are means over polarisations. The film is free-standing and has that mean ε, and the sunlight is AM1.5G. The sphere is far smaller than the wavelength, and a value for a range is a mean over photon energy.", "These are the figures of the magnetic order that is given, and can change much with that order. The plasma energy and colour can be far off if the moments are false.", "The lowest plasmon is taken as the first energy at which ε₁ rises through zero with an ε₂ under 2, or under 5 if that zero is sharp. The strongest peak of energy loss can lie far higher. Over 8 eV ε₁ often grazes zero, so the plasmon can be many eV wide, and another zero could have counted. Its energy hasn't been tested against measurement.", "The remaining notes are on the crystal's structure and ground state.", "r²SCAN can give a metal moments that are too large, or that the real one lacks, and can choose the wrong order."], "caution": "The crystal's structure or ground state is in some doubt; see the notes after the results.", "values": {"unscreened_plasma_energy_of_free_electrons_eV": 3.27, "least_unscreened_plasma_energy_over_polarisations_eV": 2.97, "polarisation_of_plasmon_and_onset": "along c", "lowest_plasmon_eV": 17.45, "interband_onset_eV": null, "reflectance_percent": {"450 nm": 48, "550 nm": 52, "633 nm": 54, "650 nm": 54}, "permittivity_at_633_nm": {"ε1": 4.4, "ε2": 24}, "interband_ε2": {"0.5 eV": 58, "0.75 eV": 32, "1 eV": 21, "1.25 eV": 19, "1.5 eV": 20, "2 eV": 23, "3 eV": 14, "5 eV": 13}, "colour_CIELAB": {"L*": 77, "a*": 2, "b*": 4, "C*": 4}, "sunlight_absorbed_by_an_opaque_piece_percent": 47, "daylight_through_a_10_nm_film_percent": 23, "width_of_hyperbolic_range_eV": 0.0, "absorption_of_a_small_sphere_in_water_um2_per_um3": {"400 to 700 nm": 14, "700 to 1350 nm": 4.7}, "mean_interband_ε2_from_800_to_2500_nm": 28}, "structure": {"cell": {"a": 5.194, "c": 8.162}, "sites": [["Ca", "1a", 0, 0, 0], ["Mn", "6i", 0.5, 0, 0.2525], ["Ge", "2c", "1/3", "2/3", 0], ["Ge", "2d", "1/3", "2/3", 0.5], ["Ge", "2e", 0, 0, 0.3431]], "relaxed_in": "r²SCAN", "starting_structure": "a calculated one, made by putting other elements into a structure from the Materials Project or the Crystallography Open Database and relaxing it with the learned potential PET-OMat"}, "ground_state": {"method": "r²SCAN", "program": "dft", "energy_above_hull_meV_per_atom": 88, "magnetic_order": "ferromagnetic", "kind_of_order_is_decided_in_this_method": false}, "notes_on_the_results": {"notes": ["The free electrons' plasma energy is 3.27 eV (3.0 across c and 3.8 along c). The plasmon is given for light polarised along c, where the crystal conducts best. That polarisation's ε₁ first rises through zero at 1.74 eV, but with an ε₂ of 18 that is too damped to count as a plasmon. The lowest zero that is sharp, or has little loss, is the plasmon at 17.45 eV.", "Up to 8 eV, the mean ε₂ of the transitions between bands has a local peak of 25 at 1.8 eV. For light polarised along c, the ε₂ of the transitions between bands is already over 1 at 0.3 eV, the lowest energy that is looked at, so no onset is given. A clear window, in which it stays under 1 just above the plasmon, is looked for only where the plasmon lies under 5 eV.", "At 633 nm, depending on the polarisation, it reflects 55% across c and 53% along c, a contrast of 2 points.", "The absorption of a small sphere of it in water has no strong, clear peak between 0.5 and 5 eV, but rises to 39 μm² per μm³ by 5 eV. The sphere's plasmon needs ε₁ near −3.5 and a small ε₂.", "From 0.65 eV to 1.74 eV, ε₁ is negative for one polarisation and positive for another, and that is the widest of several such stretches. But to count as hyperbolic it has to be larger in size than ε₂ in both, and no such range is 0.05 eV wide. Within that stretch it comes nearest at 1.01 eV, where ε is 11 + 19i across c and −17 + 29i along c.", "The remaining notes are on the crystal's structure and ground state.", "Another structure of this formula, one from Alexandria in space group Immm, lies 16 meV per atom below the crystal.", "The magnetic order is undecided, since the lowest states are too close to rank with confidence."]}, "run_times": {"this_property": ["r²SCAN single point with independent-particle optics (13 atoms, 600 k-points, 194 bands, k·p interpolation between the k-points, spin-polarised): 2.0 min on 16 vCPUs (AMD EPYC)."]}}